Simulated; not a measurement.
{"material": "amorphous Ba₀.₇Si₀.₃O₀.₉₅N₀.₂₄ on GaN", "family": "amorphous insulators on GaN and silicon carbide", "design": {"channel": "GaN", "host": "Ba", "guest": "Si", "share": 0.3, "nitrogen": 0.2}, "what": "one periodic stack of amorphous Ba₀.₇Si₀.₃O₀.₉₅N₀.₂₄ and GaN(0001), with two interfaces", "formula": "Ba35Ga120H18N134O53Si15", "method": "Quenched from the melt with the learned potential PET-MAD, and partly relaxed in r²SCAN with the channel's inner planes held. The barriers use this stack's line-up, HSE06 edges for the channel, and dielectric-dependent PBE0 edges for the vibrating glass. The channel is two mirrored halves, whose backs are capped with hydrogen and face each other across a gap.", "check_against_measurements": {"summary": "Barriers for holes were compared with 18 photoemission values from three groups, mostly of simple oxides on GaN. A change of insulator within one group's values was 0.63 eV off, against 1.03 eV for predicting no change, but among the metal oxides alone it was hardly better than predicting no change. Barriers for electrons failed the same check (1.6 eV off, no better than no change), and oxynitrides, the interface's own dipole and the other properties are unchecked.", "properties": {"barrier for holes": {"bar": "missed, with an error in a change of 0.63 eV, where 0.5 was allowed and predicting no change gives 1.03", "least_change_taken_as_resolved": "0.65 eV"}}, "failed": {"barrier for electrons": "an error in a change of 1.63 eV, against a bar of 0.50 and 1.60 for predicting no change"}}, "known_limit": "Against 12 measured cases on GaN and SiC, ten of this method's conduction edges were within about 0.8 eV, as often high as low. MgO's was about 3 eV too low, and that of an oxide of Al and Ti 1.5 eV too high. So a change in the barrier for electrons between insulators was no better than predicting none.", "caveats": ["By our own rule, a cell is partly crystallised if its cations' strongest Bragg peak is over half a perfect crystal's. Glassy ones have 0.15 to 0.4 of it, and some lie between.", "The hybrid's gaps of these glasses can miss those of real films by about 2 eV either way. Silica's is 9.9 eV against a measured 8.9 (Afanas'ev and Stesmans, 2000), and MgO's barriers on GaN are 2.3 eV for holes and 0.1 for electrons, against a measured 1.2 and 2.8 (Supardan and colleagues, 2019)."], "quench_ps": 13.8, "partly_crystallised": false, "strongest_bragg_peak_of_the_cations": 0.158, "barriers_ev": {"electrons": 1.101, "holes": -0.34}, "r2scan_gap_at_one_k_point_ev": 0.027, "largest_force_left_ev_angstrom": 0.459, "structure_from_learned_potential": {"lattice_angstrom": [[9.567, 5.524, 0.0], [-9.567, 5.524, 0.0], [0.0, 0.0, 54.259]], "sites_fractional": [["Ga", 0.0015, 0.5059, 0.5218], ["Ga", 0.167, 0.8411, 0.5216], ["Ga", 0.0031, 0.0004, 0.5081], ["Ga", 0.1667, 0.3379, 0.5156], ["Ga", 0.3304, 0.6676, 0.5078], ["Ga", 0.3367, 0.1738, 0.5186], ["Ga", 0.5028, 0.5001, 0.5156], ["Ga", 0.668, 0.8325, 0.518], ["Ga", 0.4952, 0.997, 0.5187], ["Ga", 0.6692, 0.3265, 0.5185], ["Ga", 0.8323, 0.6627, 0.516], ["Ga", 0.8437, 0.1663, 0.5192], ["N", 0.1654, 0.6735, 0.5058], ["N", 0.3305, 0.0043, 0.5067], ["N", 0.1694, 0.171, 0.5047], ["N", 0.3357, 0.5017, 0.5035], ["N", 0.5024, 0.8334, 0.5048], ["N", 0.5035, 0.3328, 0.5053], ["N", 0.6677, 0.6675, 0.5051], ["N", 0.8333, 0.9977, 0.5045], ["N", 0.6701, 0.1584, 0.5064], ["N", 0.834, 0.4963, 0.5057], ["N", 0.9999, 0.8311, 0.5042], ["N", 0.0011, 0.3402, 0.5063], ["Ga", 0.162, 0.6671, 0.4692], ["Ga", 0.3324, 0.0001, 0.4704], ["Ga", 0.1701, 0.1695, 0.4682], ["Ga", 0.3341, 0.4985, 0.4676], ["Ga", 0.5031, 0.8366, 0.4685], ["Ga", 0.5012, 0.3325, 0.4695], ["Ga", 0.6672, 0.6671, 0.4692], ["Ga", 0.8307, 0.0003, 0.4684], ["Ga", 0.6672, 0.1657, 0.4703], ["Ga", 0.8331, 0.498, 0.47], ["Ga", 0.0002, 0.8303, 0.4683], ["Ga", 0.9989, 0.3349, 0.4701], ["N", 0.0, 0.5, 0.4574], ["N", 0.1667, 0.8333, 0.4574], ["N", 0.0, 0.0, 0.4574], ["N", 0.1667, 0.3333, 0.4574], ["N", 0.3333, 0.6667, 0.4574], ["N", 0.3333, 0.1667, 0.4574], ["N", 0.5, 0.5, 0.4574], ["N", 0.6667, 0.8333, 0.4574], ["N", 0.5, 0.0, 0.4574], ["N", 0.6667, 0.3333, 0.4574], ["N", 0.8333, 0.6667, 0.4574], ["N", 0.8333, 0.1667, 0.4574], ["Ga", 0.0, 0.5, 0.4214], ["Ga", 0.1667, 0.8333, 0.4214], ["Ga", 0.0, 0.0, 0.4214], ["Ga", 0.1667, 0.3333, 0.4214], ["Ga", 0.3333, 0.6667, 0.4214], ["Ga", 0.3333, 0.1667, 0.4214], ["Ga", 0.5, 0.5, 0.4214], ["Ga", 0.6667, 0.8333, 0.4214], ["Ga", 0.5, 0.0, 0.4214], ["Ga", 0.6667, 0.3333, 0.4214], ["Ga", 0.8333, 0.6667, 0.4214], ["Ga", 0.8333, 0.1667, 0.4214], ["N", 0.1667, 0.6667, 0.4096], ["N", 0.3333, 1.0, 0.4096], ["N", 0.1667, 0.1667, 0.4096], ["N", 0.3333, 0.5, 0.4096], ["N", 0.5, 0.8333, 0.4096], ["N", 0.5, 0.3333, 0.4096], ["N", 0.6667, 0.6667, 0.4096], ["N", 0.8333, 1.0, 0.4096], ["N", 0.6667, 0.1667, 0.4096], ["N", 0.8333, 0.5, 0.4096], ["N", 0.0, 0.8333, 0.4096], ["N", 1.0, 0.3333, 0.4096], ["Ga", 0.1667, 0.6667, 0.3735], ["Ga", 0.3333, 1.0, 0.3735], ["Ga", 0.1667, 0.1667, 0.3735], ["Ga", 0.3333, 0.5, 0.3735], ["Ga", 0.5, 0.8333, 0.3735], ["Ga", 0.5, 0.3333, 0.3735], ["Ga", 0.6667, 0.6667, 0.3735], ["Ga", 0.8333, 1.0, 0.3735], ["Ga", 0.6667, 0.1667, 0.3735], ["Ga", 0.8333, 0.5, 0.3735], ["Ga", 0.0, 0.8333, 0.3735], ["Ga", 1.0, 0.3333, 0.3735], ["N", 0.0, 0.5, 0.3617], ["N", 0.1667, 0.8333, 0.3617], ["N", 0.0, 0.0, 0.3617], ["N", 0.1667, 0.3333, 0.3617], ["N", 0.3333, 0.6667, 0.3617], ["N", 0.3333, 0.1667, 0.3617], ["N", 0.5, 0.5, 0.3617], ["N", 0.6667, 0.8333, 0.3617], ["N", 0.5, 0.0, 0.3617], ["N", 0.6667, 0.3333, 0.3617], ["N", 0.8333, 0.6667, 0.3617], ["N", 0.8333, 0.1667, 0.3617], ["Ga", 0.0, 0.5, 0.3256], ["Ga", 0.1667, 0.8333, 0.3256], ["Ga", 0.0, 0.0, 0.3256], ["Ga", 0.1667, 0.3333, 0.3256], ["Ga", 0.3333, 0.6667, 0.3256], ["Ga", 0.3333, 0.1667, 0.3256], ["Ga", 0.5, 0.5, 0.3256], ["Ga", 0.6667, 0.8333, 0.3256], ["Ga", 0.5, 0.0, 0.3256], ["Ga", 0.6667, 0.3333, 0.3256], ["Ga", 0.8333, 0.6667, 0.3256], ["Ga", 0.8333, 0.1667, 0.3256], ["N", 0.1667, 0.6667, 0.3138], ["N", 0.3333, 1.0, 0.3138], ["N", 0.1667, 0.1667, 0.3138], ["N", 0.3333, 0.5, 0.3138], ["N", 0.5, 0.8333, 0.3138], ["N", 0.5, 0.3333, 0.3138], ["N", 0.6667, 0.6667, 0.3138], ["N", 0.8333, 1.0, 0.3138], ["N", 0.6667, 0.1667, 0.3138], ["N", 0.8333, 0.5, 0.3138], ["N", 0.0, 0.8333, 0.3138], ["N", 1.0, 0.3333, 0.3138], ["H", 0.3333, 1.0, 0.295], ["H", 0.1667, 0.1667, 0.295], ["H", 0.3333, 0.5, 0.295], ["H", 0.5, 0.8333, 0.295], ["H", 0.6667, 0.6667, 0.295], ["H", 0.6667, 0.1667, 0.295], ["H", 0.8333, 0.5, 0.295], ["H", 0.0, 0.8333, 0.295], ["H", 1.0, 0.3333, 0.295], ["Ga", 0.9951, 0.494, 0.9968], ["Ga", 0.1645, 0.8325, 0.9979], ["Ga", 0.0013, 0.9962, 0.0012], ["Ga", 0.1662, 0.334, 0.0031], ["Ga", 0.3307, 0.6719, 0.0002], ["Ga", 0.3349, 0.1679, 0.0083], ["Ga", 0.4952, 0.5003, 0.9951], ["Ga", 0.6638, 0.8294, 0.0076], ["Ga", 0.5006, 0.0038, 0.999], ["Ga", 0.6658, 0.3395, 0.0009], ["Ga", 0.8291, 0.6638, 0.9974], ["Ga", 0.8368, 0.1656, 0.0014], ["N", 0.1609, 0.664, 0.0107], ["N", 0.3339, 0.9989, 0.0121], ["N", 0.165, 0.1644, 0.0131], ["N", 0.3347, 0.5046, 0.0103], ["N", 0.4994, 0.8376, 0.0118], ["N", 0.4985, 0.3388, 0.0122], ["N", 0.661, 0.6608, 0.0116], ["N", 0.834, 0.9974, 0.0124], ["N", 0.668, 0.1685, 0.0099], ["N", 0.8347, 0.5015, 0.0113], ["N", 0.9976, 0.8293, 0.0107], ["N", 0.9985, 0.3328, 0.0123], ["Ga", 0.1645, 0.6654, 0.0472], ["Ga", 0.3328, 0.997, 0.0488], ["Ga", 0.1649, 0.1662, 0.0496], ["Ga", 0.3355, 0.5018, 0.0475], ["Ga", 0.4979, 0.8337, 0.0489], ["Ga", 0.5023, 0.3369, 0.0488], ["Ga", 0.6665, 0.663, 0.0482], ["Ga", 0.835, 0.0012, 0.0492], ["Ga", 0.6666, 0.1671, 0.0477], ["Ga", 0.8352, 0.5012, 0.0474], ["Ga", 0.9995, 0.8314, 0.0474], ["Ga", 0.9996, 0.335, 0.0483], ["N", 0.0, 0.5, 0.0597], ["N", 0.1667, 0.8333, 0.0597], ["N", 0.0, 0.0, 0.0597], ["N", 0.1667, 0.3333, 0.0597], ["N", 0.3333, 0.6667, 0.0597], ["N", 0.3333, 0.1667, 0.0597], ["N", 0.5, 0.5, 0.0597], ["N", 0.6667, 0.8333, 0.0597], ["N", 0.5, 0.0, 0.0597], ["N", 0.6667, 0.3333, 0.0597], ["N", 0.8333, 0.6667, 0.0597], ["N", 0.8333, 0.1667, 0.0597], ["Ga", 0.0, 0.5, 0.0957], ["Ga", 0.1667, 0.8333, 0.0957], ["Ga", 0.0, 0.0, 0.0957], ["Ga", 0.1667, 0.3333, 0.0957], ["Ga", 0.3333, 0.6667, 0.0957], ["Ga", 0.3333, 0.1667, 0.0957], ["Ga", 0.5, 0.5, 0.0957], ["Ga", 0.6667, 0.8333, 0.0957], ["Ga", 0.5, 0.0, 0.0957], ["Ga", 0.6667, 0.3333, 0.0957], ["Ga", 0.8333, 0.6667, 0.0957], ["Ga", 0.8333, 0.1667, 0.0957], ["N", 0.1667, 0.6667, 0.1075], ["N", 0.3333, 1.0, 0.1075], ["N", 0.1667, 0.1667, 0.1075], ["N", 0.3333, 0.5, 0.1075], ["N", 0.5, 0.8333, 0.1075], ["N", 0.5, 0.3333, 0.1075], ["N", 0.6667, 0.6667, 0.1075], ["N", 0.8333, 1.0, 0.1075], ["N", 0.6667, 0.1667, 0.1075], ["N", 0.8333, 0.5, 0.1075], ["N", 0.0, 0.8333, 0.1075], ["N", 1.0, 0.3333, 0.1075], ["Ga", 0.1667, 0.6667, 0.1436], ["Ga", 0.3333, 1.0, 0.1436], ["Ga", 0.1667, 0.1667, 0.1436], ["Ga", 0.3333, 0.5, 0.1436], ["Ga", 0.5, 0.8333, 0.1436], ["Ga", 0.5, 0.3333, 0.1436], ["Ga", 0.6667, 0.6667, 0.1436], ["Ga", 0.8333, 1.0, 0.1436], ["Ga", 0.6667, 0.1667, 0.1436], ["Ga", 0.8333, 0.5, 0.1436], ["Ga", 0.0, 0.8333, 0.1436], ["Ga", 1.0, 0.3333, 0.1436], ["N", 0.0, 0.5, 0.1554], ["N", 0.1667, 0.8333, 0.1554], ["N", 0.0, 0.0, 0.1554], ["N", 0.1667, 0.3333, 0.1554], ["N", 0.3333, 0.6667, 0.1554], ["N", 0.3333, 0.1667, 0.1554], ["N", 0.5, 0.5, 0.1554], ["N", 0.6667, 0.8333, 0.1554], ["N", 0.5, 0.0, 0.1554], ["N", 0.6667, 0.3333, 0.1554], ["N", 0.8333, 0.6667, 0.1554], ["N", 0.8333, 0.1667, 0.1554], ["Ga", 0.0, 0.5, 0.1915], ["Ga", 0.1667, 0.8333, 0.1915], ["Ga", 0.0, 0.0, 0.1915], ["Ga", 0.1667, 0.3333, 0.1915], ["Ga", 0.3333, 0.6667, 0.1915], ["Ga", 0.3333, 0.1667, 0.1915], ["Ga", 0.5, 0.5, 0.1915], ["Ga", 0.6667, 0.8333, 0.1915], ["Ga", 0.5, 0.0, 0.1915], ["Ga", 0.6667, 0.3333, 0.1915], ["Ga", 0.8333, 0.6667, 0.1915], ["Ga", 0.8333, 0.1667, 0.1915], ["N", 0.1667, 0.6667, 0.2033], ["N", 0.3333, 1.0, 0.2033], ["N", 0.1667, 0.1667, 0.2033], ["N", 0.3333, 0.5, 0.2033], ["N", 0.5, 0.8333, 0.2033], ["N", 0.5, 0.3333, 0.2033], ["N", 0.6667, 0.6667, 0.2033], ["N", 0.8333, 1.0, 0.2033], ["N", 0.6667, 0.1667, 0.2033], ["N", 0.8333, 0.5, 0.2033], ["N", 0.0, 0.8333, 0.2033], ["N", 1.0, 0.3333, 0.2033], ["H", 0.3333, 1.0, 0.2221], ["H", 0.1667, 0.1667, 0.2221], ["H", 0.3333, 0.5, 0.2221], ["H", 0.5, 0.8333, 0.2221], ["H", 0.6667, 0.6667, 0.2221], ["H", 0.6667, 0.1667, 0.2221], ["H", 0.8333, 0.5, 0.2221], ["H", 0.0, 0.8333, 0.2221], ["H", 1.0, 0.3333, 0.2221], ["O", 0.347, 0.7664, 0.6639], ["O", 0.2806, 0.0898, 0.8889], ["Ba", 0.4208, 0.71, 0.567], ["O", 0.5391, 0.2064, 0.8713], ["Ba", 0.2828, 0.5005, 0.9396], ["O", 0.6397, 0.4455, 0.6326], ["O", 0.6594, 0.5745, 0.8507], ["Ba", 0.8498, 0.65, 0.8179], ["O", 0.9136, 0.2163, 0.6679], ["O", 0.0624, 0.9897, 0.726], ["Ba", 0.9529, 0.749, 0.7083], ["N", 0.3363, 0.391, 0.5924], ["O", 0.0843, 0.1864, 0.7846], ["O", 0.998, 0.7992, 0.7791], ["Ba", 0.5212, 0.4449, 0.7315], ["O", 0.7879, 0.326, 0.6449], ["O", 0.5319, 0.1995, 0.6577], ["Si", 0.3947, 0.163, 0.6757], ["N", 0.1952, 0.8561, 0.9635], ["Ba", 0.5761, 0.9295, 0.6367], ["Ba", 0.1601, 0.6873, 0.62], ["O", 0.3379, 0.2324, 0.8469], ["O", 0.0701, 0.3769, 0.8566], ["Si", 0.6534, 0.4955, 0.9538], ["Ba", 0.5232, 0.4234, 0.8885], ["O", 0.362, 0.5318, 0.7073], ["Ba", 0.7912, 0.2871, 0.8613], ["O", 0.0153, 0.024, 0.9661], ["O", 0.3241, 0.2106, 0.5522], ["Ba", 0.9082, 0.9239, 0.5681], ["O", 0.3327, 0.8408, 0.9244], ["O", 0.4865, 0.9947, 0.9637], ["O", 0.2552, 0.7779, 0.7092], ["N", 0.2857, 0.4655, 0.7816], ["Ba", 0.4079, 0.4576, 0.6367], ["O", 0.644, 0.351, 0.967], ["O", 0.3476, 0.7142, 0.9659], ["Ba", 0.0463, 0.3508, 0.5831], ["O", 0.6233, 0.7262, 0.6463], ["N", 0.7633, 0.0815, 0.8847], ["Ba", 0.3221, 0.0246, 0.5859], ["O", 0.8415, 0.6643, 0.55], ["O", 0.9421, 0.6761, 0.5926], ["N", 0.3284, 0.9729, 0.8468], ["Ba", 0.2509, 0.0797, 0.9403], ["O", 0.7755, 0.4433, 0.7299], ["Ba", 0.0617, 0.4034, 0.8041], ["O", 0.5182, 0.9662, 0.6937], ["O", 0.0841, 0.6581, 0.8073], ["Ba", 0.472, 0.924, 0.8864], ["O", 0.8925, 0.1496, 0.5511], ["Ba", 0.7134, 0.2277, 0.695], ["Si", 0.2275, 0.4887, 0.8653], ["Ba", 0.5755, 0.7499, 0.6918], ["O", 0.9799, 0.4619, 0.9631], ["O", 0.0367, 0.1837, 0.9283], ["O", 0.9421, 0.8646, 0.9015], ["Ba", 0.7413, 0.2392, 0.9409], ["Si", 0.3362, 0.36, 0.5626], ["O", 0.8544, 0.1646, 0.6178], ["Ba", 0.0676, 0.1521, 0.8845], ["Si", 0.1331, 0.8923, 0.6584], ["N", 0.7998, 0.6487, 0.9631], ["O", 0.462, 0.22, 0.703], ["Ba", 0.7852, 0.852, 0.9382], ["N", 0.0208, 0.5744, 0.7599], ["O", 0.4814, 0.4892, 0.5494], ["N", 0.2882, 0.9807, 0.6759], ["O", 0.1515, 0.3002, 0.9692], ["Ba", 0.8326, 0.7088, 0.6362], ["O", 0.6599, 0.2947, 0.5512], ["Ba", 0.3544, 0.8073, 0.8169], ["Si", 0.9904, 0.6791, 0.5634], ["Si", 0.9084, 0.2751, 0.6405], ["O", 0.2709, 0.4371, 0.8897], ["O", 0.7317, 0.7357, 0.7255], ["O", 0.9725, 0.8687, 0.8414], ["Si", 0.2446, 0.3001, 0.7757], ["Si", 0.9212, 0.466, 0.739], ["Ba", 0.6732, 0.1056, 0.5749], ["O", 0.1578, 0.9164, 0.629], ["Ba", 0.4449, 0.4626, 0.823], ["O", 0.2519, 0.8259, 0.7727], ["Ba", 0.6573, 0.4604, 0.5801], ["N", 0.4978, 0.491, 0.9596], ["O", 0.4561, 0.9507, 0.5508], ["Ba", 0.1465, 0.5306, 0.6814], ["N", 0.0192, 0.5449, 0.5558], ["Si", 0.6341, 0.2972, 0.6347], ["O", 0.6727, 0.8367, 0.5517], ["O", 0.0599, 0.7203, 0.6633], ["Ba", 0.1811, 0.0319, 0.811], ["Ba", 0.2999, 0.0276, 0.738], ["O", 0.5858, 0.2114, 0.6094], ["O", 0.3109, 0.2362, 0.6655], ["Ba", 0.0844, 0.1504, 0.6899], ["Ba", 0.287, 0.6234, 0.7437], ["O", 0.9854, 0.3969, 0.7216], ["Si", 0.0146, 0.168, 0.9575], ["N", 0.3371, 0.6138, 0.8472], ["N", 0.1179, 0.8449, 0.5547], ["Si", 0.3528, 0.8714, 0.686], ["O", 0.6831, 0.4708, 0.9246], ["N", 0.3516, 0.2436, 0.7679], ["O", 0.2076, 0.369, 0.5484], ["N", 0.733, 0.9933, 0.9017], ["Ba", 0.9901, 0.6483, 0.9374], ["Ba", 0.7654, 0.8227, 0.8675], ["Si", 0.3399, 0.8498, 0.9546], ["Si", 0.3723, 0.1228, 0.8623], ["O", 0.4098, 0.8371, 0.603], ["O", 0.0578, 0.4169, 0.6345], ["Ba", 0.1016, 0.8225, 0.8753], ["Ba", 0.8895, 0.9303, 0.7566], ["O", 0.0099, 0.9214, 0.6685], ["Si", 0.0876, 0.7172, 0.7789], ["O", 0.8628, 0.1426, 0.9668]]}, "structure_after_r2scan": {"lattice_angstrom": [[9.567, 5.524, 0.0], [-9.567, 5.524, 0.0], [0.0, 0.0, 54.259]], "sites_fractional": [["Ga", 0.0014, 0.5073, 0.5223], ["Ga", 0.1672, 0.8423, 0.522], ["Ga", 0.0033, 0.0009, 0.5085], ["Ga", 0.1662, 0.3381, 0.5158], ["Ga", 0.3307, 0.6675, 0.5083], ["Ga", 0.3369, 0.1745, 0.5186], ["Ga", 0.5025, 0.5006, 0.516], ["Ga", 0.6674, 0.8327, 0.5186], ["Ga", 0.4953, 0.9983, 0.5189], ["Ga", 0.6691, 0.3282, 0.519], ["Ga", 0.8321, 0.6633, 0.5162], ["Ga", 0.8439, 0.1675, 0.5194], ["N", 0.1659, 0.674, 0.5061], ["N", 0.3308, 0.0051, 0.5066], ["N", 0.1693, 0.1716, 0.5047], ["N", 0.3356, 0.5015, 0.5036], ["N", 0.5025, 0.8341, 0.505], ["N", 0.5036, 0.3341, 0.5053], ["N", 0.6673, 0.6679, 0.5053], ["N", 0.8332, 0.9982, 0.5048], ["N", 0.6704, 0.1602, 0.5066], ["N", 0.834, 0.4972, 0.5059], ["N", 0.9998, 0.8316, 0.5044], ["N", 0.0012, 0.3411, 0.5064], ["Ga", 0.162, 0.6672, 0.4696], ["Ga", 0.3324, 0.0003, 0.4705], ["Ga", 0.17, 0.1695, 0.4684], ["Ga", 0.3341, 0.4986, 0.4679], ["Ga", 0.5031, 0.8366, 0.4688], ["Ga", 0.5014, 0.3328, 0.4697], ["Ga", 0.6671, 0.6671, 0.4695], ["Ga", 0.8307, 0.0002, 0.4687], ["Ga", 0.6673, 0.166, 0.4706], ["Ga", 0.833, 0.4981, 0.4702], ["Ga", 0.0001, 0.8304, 0.4686], ["Ga", 0.9988, 0.3351, 0.4703], ["N", 0.0, 0.5, 0.4574], ["N", 0.1667, 0.8333, 0.4574], ["N", 0.0, 0.0, 0.4574], ["N", 0.1667, 0.3333, 0.4574], ["N", 0.3333, 0.6667, 0.4574], ["N", 0.3333, 0.1667, 0.4574], ["N", 0.5, 0.5, 0.4574], ["N", 0.6667, 0.8333, 0.4574], ["N", 0.5, 0.0, 0.4574], ["N", 0.6667, 0.3333, 0.4574], ["N", 0.8333, 0.6667, 0.4574], ["N", 0.8333, 0.1667, 0.4574], ["Ga", 0.0, 0.5, 0.4214], ["Ga", 0.1667, 0.8333, 0.4214], ["Ga", 0.0, 0.0, 0.4214], ["Ga", 0.1667, 0.3333, 0.4214], ["Ga", 0.3333, 0.6667, 0.4214], ["Ga", 0.3333, 0.1667, 0.4214], ["Ga", 0.5, 0.5, 0.4214], ["Ga", 0.6667, 0.8333, 0.4214], ["Ga", 0.5, 0.0, 0.4214], ["Ga", 0.6667, 0.3333, 0.4214], ["Ga", 0.8333, 0.6667, 0.4214], ["Ga", 0.8333, 0.1667, 0.4214], ["N", 0.1667, 0.6667, 0.4096], ["N", 0.3333, 1.0, 0.4096], ["N", 0.1667, 0.1667, 0.4096], ["N", 0.3333, 0.5, 0.4096], ["N", 0.5, 0.8333, 0.4096], ["N", 0.5, 0.3333, 0.4096], ["N", 0.6667, 0.6667, 0.4096], ["N", 0.8333, 1.0, 0.4096], ["N", 0.6667, 0.1667, 0.4096], ["N", 0.8333, 0.5, 0.4096], ["N", 0.0, 0.8333, 0.4096], ["N", 1.0, 0.3333, 0.4096], ["Ga", 0.1667, 0.6667, 0.3735], ["Ga", 0.3333, 1.0, 0.3735], ["Ga", 0.1667, 0.1667, 0.3735], ["Ga", 0.3333, 0.5, 0.3735], ["Ga", 0.5, 0.8333, 0.3735], ["Ga", 0.5, 0.3333, 0.3735], ["Ga", 0.6667, 0.6667, 0.3735], ["Ga", 0.8333, 1.0, 0.3735], ["Ga", 0.6667, 0.1667, 0.3735], ["Ga", 0.8333, 0.5, 0.3735], ["Ga", 0.0, 0.8333, 0.3735], ["Ga", 1.0, 0.3333, 0.3735], ["N", 0.0, 0.5, 0.3617], ["N", 0.1667, 0.8333, 0.3617], ["N", 0.0, 0.0, 0.3617], ["N", 0.1667, 0.3333, 0.3617], ["N", 0.3333, 0.6667, 0.3617], ["N", 0.3333, 0.1667, 0.3617], ["N", 0.5, 0.5, 0.3617], ["N", 0.6667, 0.8333, 0.3617], ["N", 0.5, 0.0, 0.3617], ["N", 0.6667, 0.3333, 0.3617], ["N", 0.8333, 0.6667, 0.3617], ["N", 0.8333, 0.1667, 0.3617], ["Ga", 0.0, 0.5, 0.3256], ["Ga", 0.1667, 0.8333, 0.3256], ["Ga", 0.0, 0.0, 0.3256], ["Ga", 0.1667, 0.3333, 0.3256], ["Ga", 0.3333, 0.6667, 0.3256], ["Ga", 0.3333, 0.1667, 0.3256], ["Ga", 0.5, 0.5, 0.3256], ["Ga", 0.6667, 0.8333, 0.3256], ["Ga", 0.5, 0.0, 0.3256], ["Ga", 0.6667, 0.3333, 0.3256], ["Ga", 0.8333, 0.6667, 0.3256], ["Ga", 0.8333, 0.1667, 0.3256], ["N", 0.1667, 0.6667, 0.3138], ["N", 0.3333, 1.0, 0.3138], ["N", 0.1667, 0.1667, 0.3138], ["N", 0.3333, 0.5, 0.3138], ["N", 0.5, 0.8333, 0.3138], ["N", 0.5, 0.3333, 0.3138], ["N", 0.6667, 0.6667, 0.3138], ["N", 0.8333, 1.0, 0.3138], ["N", 0.6667, 0.1667, 0.3138], ["N", 0.8333, 0.5, 0.3138], ["N", 0.0, 0.8333, 0.3138], ["N", 1.0, 0.3333, 0.3138], ["H", 0.3333, 1.0, 0.295], ["H", 0.1667, 0.1667, 0.295], ["H", 0.3333, 0.5, 0.295], ["H", 0.5, 0.8333, 0.295], ["H", 0.6667, 0.6667, 0.295], ["H", 0.6667, 0.1667, 0.295], ["H", 0.8333, 0.5, 0.295], ["H", 0.0, 0.8333, 0.295], ["H", 1.0, 0.3333, 0.295], ["Ga", 0.0036, 0.4978, 0.9972], ["Ga", 0.1642, 0.8308, 0.9979], ["Ga", 0.999, 0.9952, 0.001], ["Ga", 0.1637, 0.3303, 0.0019], ["Ga", 0.3308, 0.6707, 0.9997], ["Ga", 0.3352, 0.167, 0.0051], ["Ga", 0.496, 0.4984, 0.9952], ["Ga", 0.6639, 0.8292, 0.0048], ["Ga", 0.4988, 0.0007, 0.9994], ["Ga", 0.6674, 0.3365, 0.0002], ["Ga", 0.8294, 0.6603, 0.9973], ["Ga", 0.8353, 0.166, 0.0004], ["N", 0.1649, 0.6659, 0.0117], ["N", 0.3337, 0.9985, 0.0123], ["N", 0.1651, 0.1627, 0.0128], ["N", 0.3326, 0.5016, 0.01], ["N", 0.4993, 0.8355, 0.0122], ["N", 0.5003, 0.3367, 0.012], ["N", 0.662, 0.6609, 0.0116], ["N", 0.833, 0.9985, 0.0123], ["N", 0.6671, 0.1662, 0.0105], ["N", 0.8371, 0.4984, 0.0113], ["N", 0.9967, 0.8285, 0.0109], ["N", 0.998, 0.3306, 0.0124], ["Ga", 0.1655, 0.666, 0.0472], ["Ga", 0.3327, 0.9979, 0.0482], ["Ga", 0.1656, 0.1662, 0.0488], ["Ga", 0.3347, 0.5012, 0.0469], ["Ga", 0.4985, 0.8334, 0.0484], ["Ga", 0.5016, 0.3358, 0.048], ["Ga", 0.6664, 0.6639, 0.0476], ["Ga", 0.8341, 0.0009, 0.0486], ["Ga", 0.6667, 0.167, 0.0473], ["Ga", 0.8354, 0.5008, 0.047], ["Ga", 0.9993, 0.8314, 0.0471], ["Ga", 0.9995, 0.3345, 0.0479], ["N", 0.0, 0.5, 0.0597], ["N", 0.1667, 0.8333, 0.0597], ["N", 0.0, 0.0, 0.0597], ["N", 0.1667, 0.3333, 0.0597], ["N", 0.3333, 0.6667, 0.0597], ["N", 0.3333, 0.1667, 0.0597], ["N", 0.5, 0.5, 0.0597], ["N", 0.6667, 0.8333, 0.0597], ["N", 0.5, 0.0, 0.0597], ["N", 0.6667, 0.3333, 0.0597], ["N", 0.8333, 0.6667, 0.0597], ["N", 0.8333, 0.1667, 0.0597], ["Ga", 0.0, 0.5, 0.0957], ["Ga", 0.1667, 0.8333, 0.0957], ["Ga", 0.0, 0.0, 0.0957], ["Ga", 0.1667, 0.3333, 0.0957], ["Ga", 0.3333, 0.6667, 0.0957], ["Ga", 0.3333, 0.1667, 0.0957], ["Ga", 0.5, 0.5, 0.0957], ["Ga", 0.6667, 0.8333, 0.0957], ["Ga", 0.5, 0.0, 0.0957], ["Ga", 0.6667, 0.3333, 0.0957], ["Ga", 0.8333, 0.6667, 0.0957], ["Ga", 0.8333, 0.1667, 0.0957], ["N", 0.1667, 0.6667, 0.1075], ["N", 0.3333, 1.0, 0.1075], ["N", 0.1667, 0.1667, 0.1075], ["N", 0.3333, 0.5, 0.1075], ["N", 0.5, 0.8333, 0.1075], ["N", 0.5, 0.3333, 0.1075], ["N", 0.6667, 0.6667, 0.1075], ["N", 0.8333, 1.0, 0.1075], ["N", 0.6667, 0.1667, 0.1075], ["N", 0.8333, 0.5, 0.1075], ["N", 0.0, 0.8333, 0.1075], ["N", 1.0, 0.3333, 0.1075], ["Ga", 0.1667, 0.6667, 0.1436], ["Ga", 0.3333, 1.0, 0.1436], ["Ga", 0.1667, 0.1667, 0.1436], ["Ga", 0.3333, 0.5, 0.1436], ["Ga", 0.5, 0.8333, 0.1436], ["Ga", 0.5, 0.3333, 0.1436], ["Ga", 0.6667, 0.6667, 0.1436], ["Ga", 0.8333, 1.0, 0.1436], ["Ga", 0.6667, 0.1667, 0.1436], ["Ga", 0.8333, 0.5, 0.1436], ["Ga", 0.0, 0.8333, 0.1436], ["Ga", 1.0, 0.3333, 0.1436], ["N", 0.0, 0.5, 0.1554], ["N", 0.1667, 0.8333, 0.1554], ["N", 0.0, 0.0, 0.1554], ["N", 0.1667, 0.3333, 0.1554], ["N", 0.3333, 0.6667, 0.1554], ["N", 0.3333, 0.1667, 0.1554], ["N", 0.5, 0.5, 0.1554], ["N", 0.6667, 0.8333, 0.1554], ["N", 0.5, 0.0, 0.1554], ["N", 0.6667, 0.3333, 0.1554], ["N", 0.8333, 0.6667, 0.1554], ["N", 0.8333, 0.1667, 0.1554], ["Ga", 0.0, 0.5, 0.1915], ["Ga", 0.1667, 0.8333, 0.1915], ["Ga", 0.0, 0.0, 0.1915], ["Ga", 0.1667, 0.3333, 0.1915], ["Ga", 0.3333, 0.6667, 0.1915], ["Ga", 0.3333, 0.1667, 0.1915], ["Ga", 0.5, 0.5, 0.1915], ["Ga", 0.6667, 0.8333, 0.1915], ["Ga", 0.5, 0.0, 0.1915], ["Ga", 0.6667, 0.3333, 0.1915], ["Ga", 0.8333, 0.6667, 0.1915], ["Ga", 0.8333, 0.1667, 0.1915], ["N", 0.1667, 0.6667, 0.2033], ["N", 0.3333, 1.0, 0.2033], ["N", 0.1667, 0.1667, 0.2033], ["N", 0.3333, 0.5, 0.2033], ["N", 0.5, 0.8333, 0.2033], ["N", 0.5, 0.3333, 0.2033], ["N", 0.6667, 0.6667, 0.2033], ["N", 0.8333, 1.0, 0.2033], ["N", 0.6667, 0.1667, 0.2033], ["N", 0.8333, 0.5, 0.2033], ["N", 0.0, 0.8333, 0.2033], ["N", 1.0, 0.3333, 0.2033], ["H", 0.3333, 1.0, 0.2221], ["H", 0.1667, 0.1667, 0.2221], ["H", 0.3333, 0.5, 0.2221], ["H", 0.5, 0.8333, 0.2221], ["H", 0.6667, 0.6667, 0.2221], ["H", 0.6667, 0.1667, 0.2221], ["H", 0.8333, 0.5, 0.2221], ["H", 0.0, 0.8333, 0.2221], ["H", 1.0, 0.3333, 0.2221], ["O", 0.3413, 0.7739, 0.6647], ["O", 0.2671, 0.0787, 0.8874], ["Ba", 0.4143, 0.7164, 0.5672], ["O", 0.5242, 0.2051, 0.8697], ["Ba", 0.2619, 0.4912, 0.9396], ["O", 0.6367, 0.4519, 0.6333], ["O", 0.6299, 0.5799, 0.8522], ["Ba", 0.8125, 0.6452, 0.8178], ["O", 0.9101, 0.2222, 0.6684], ["O", 0.0548, 0.9954, 0.7267], ["Ba", 0.9493, 0.7571, 0.7089], ["N", 0.3316, 0.3841, 0.5926], ["O", 0.0879, 0.197, 0.7861], ["O", 0.9663, 0.7909, 0.7793], ["Ba", 0.5181, 0.4546, 0.7302], ["O", 0.7849, 0.3313, 0.6452], ["O", 0.5283, 0.204, 0.6578], ["Si", 0.3913, 0.169, 0.6759], ["N", 0.1905, 0.8455, 0.9641], ["Ba", 0.569, 0.9396, 0.6377], ["Ba", 0.1547, 0.6919, 0.6204], ["O", 0.3123, 0.2221, 0.8468], ["O", 0.0586, 0.3664, 0.8543], ["Si", 0.6508, 0.4834, 0.9539], ["Ba", 0.5115, 0.4119, 0.8892], ["O", 0.3519, 0.5424, 0.7073], ["Ba", 0.7655, 0.248, 0.8594], ["O", 0.992, 0.013, 0.9664], ["O", 0.3242, 0.2118, 0.5519], ["Ba", 0.9071, 0.9251, 0.5685], ["O", 0.3367, 0.8442, 0.9248], ["O", 0.4844, 0.9881, 0.9649], ["O", 0.2456, 0.783, 0.7098], ["N", 0.2772, 0.478, 0.7849], ["Ba", 0.4014, 0.4613, 0.6368], ["O", 0.652, 0.3423, 0.9664], ["O", 0.353, 0.7135, 0.9658], ["Ba", 0.0473, 0.3515, 0.584], ["O", 0.6162, 0.7344, 0.6451], ["N", 0.7373, 0.0595, 0.8895], ["Ba", 0.3204, 0.0324, 0.5869], ["O", 0.8409, 0.6667, 0.5501], ["O", 0.9411, 0.6813, 0.5927], ["N", 0.3148, 0.9671, 0.8453], ["Ba", 0.184, 0.0207, 0.9324], ["O", 0.7753, 0.4557, 0.7273], ["Ba", 0.036, 0.4003, 0.8033], ["O", 0.5104, 0.9711, 0.695], ["O", 0.0539, 0.6529, 0.8075], ["Ba", 0.4388, 0.8813, 0.8829], ["O", 0.8905, 0.1515, 0.5514], ["Ba", 0.7078, 0.2319, 0.6954], ["Si", 0.1895, 0.4969, 0.8694], ["Ba", 0.5673, 0.7569, 0.6918], ["O", 0.0303, 0.4862, 0.9645], ["O", 0.0267, 0.1693, 0.9272], ["O", 0.953, 0.8514, 0.9064], ["Ba", 0.6887, 0.182, 0.9357], ["Si", 0.3342, 0.3597, 0.5626], ["O", 0.8507, 0.1689, 0.6183], ["Ba", 0.0727, 0.1586, 0.8807], ["Si", 0.1299, 0.9, 0.6586], ["N", 0.7991, 0.635, 0.9636], ["O", 0.4601, 0.2258, 0.7031], ["Ba", 0.769, 0.8285, 0.9393], ["N", 0.0137, 0.5796, 0.7595], ["O", 0.4795, 0.4911, 0.5498], ["N", 0.2824, 0.9877, 0.6767], ["O", 0.1417, 0.2869, 0.9687], ["Ba", 0.8285, 0.7195, 0.6364], ["O", 0.6584, 0.2998, 0.5517], ["Ba", 0.3411, 0.8042, 0.8157], ["Si", 0.9898, 0.6817, 0.5636], ["Si", 0.9051, 0.28, 0.6409], ["O", 0.2542, 0.4293, 0.8888], ["O", 0.7232, 0.7428, 0.725], ["O", 0.9569, 0.8643, 0.8421], ["Si", 0.244, 0.3173, 0.7764], ["Si", 0.9154, 0.4721, 0.7382], ["Ba", 0.6735, 0.1112, 0.5756], ["O", 0.1597, 0.9254, 0.6292], ["Ba", 0.3971, 0.4694, 0.8298], ["O", 0.2266, 0.8356, 0.7745], ["Ba", 0.6556, 0.465, 0.5807], ["N", 0.4995, 0.4859, 0.9605], ["O", 0.4588, 0.9566, 0.5511], ["Ba", 0.1407, 0.5362, 0.6823], ["N", 0.017, 0.5455, 0.5565], ["Si", 0.6314, 0.3036, 0.6351], ["O", 0.6706, 0.8365, 0.5522], ["O", 0.0556, 0.728, 0.6634], ["Ba", 0.1588, 0.0249, 0.8107], ["Ba", 0.2947, 0.0395, 0.7387], ["O", 0.5843, 0.2183, 0.6096], ["O", 0.309, 0.2442, 0.6658], ["Ba", 0.0821, 0.1577, 0.6907], ["Ba", 0.2797, 0.6311, 0.745], ["O", 0.9784, 0.395, 0.7223], ["Si", 0.0019, 0.1604, 0.9562], ["N", 0.2988, 0.6414, 0.8544], ["N", 0.119, 0.8471, 0.555], ["Si", 0.345, 0.8773, 0.687], ["O", 0.6755, 0.4627, 0.9245], ["N", 0.3482, 0.2672, 0.7643], ["O", 0.2053, 0.3688, 0.5486], ["N", 0.7008, 0.9703, 0.9065], ["Ba", 0.9766, 0.6227, 0.9355], ["Ba", 0.7593, 0.8221, 0.8704], ["Si", 0.3368, 0.8457, 0.9548], ["Si", 0.3572, 0.1158, 0.8609], ["O", 0.4061, 0.8426, 0.6033], ["O", 0.0548, 0.4211, 0.6349], ["Ba", 0.0877, 0.799, 0.8712], ["Ba", 0.872, 0.9345, 0.7569], ["O", 0.0065, 0.9303, 0.6681], ["Si", 0.0634, 0.7171, 0.7795], ["O", 0.8559, 0.1514, 0.9658]]}, "definitions": "The barrier for holes is the channel's valence edge less the insulator's, and that for electrons is the insulator's conduction edge less the channel's. By our own rule, the glass's valence edge passes over one filled level for every 20 anions, which in oxides usually puts it 0.2 to 0.7 eV under the highest, and with nitrogen can put it further. Its conduction edge passes over up to as many empty levels that are spread over fewer than ten atoms.", "run_times": ["r²SCAN and HSE06 on the channel's crystal (4 atoms): 11 s on 16 vCPUs (Intel Xeon).", "melt, quench and vibrations of the glass with PET-MAD, 6 runs (94 atoms): 1,918 to 2,191 s each on 4 vCPUs (AMD EPYC).", "r²SCAN relaxation of the glass in the DFT code, 6 runs (94 atoms): 501 to 1,686 s each on 16 vCPUs (AMD EPYC, Intel Xeon).", "levels of the glass in the DFT code, once with HSE06 and twice with dielectric-dependent PBE0, 6 runs (94 atoms): 224 to 385 s each on 16 vCPUs (AMD EPYC, Intel Xeon).", "melt and quench of the insulator on the channel with PET-MAD, 10 runs (285 atoms): 849 to 1,461 s each on 16 vCPUs (AMD EPYC, Intel Xeon).", "r²SCAN relaxation of the stack in the DFT code, 10 runs (375 atoms): 665 to 3,105 s each on 16 vCPUs (AMD EPYC, Intel Xeon)."]}